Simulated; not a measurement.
{"formula": "K3BN2", "space_group": "R-3c", "property": "spin–orbit splittings at the band edges", "method": {"name": "r²SCAN with spin–orbit coupling", "program": "dft", "known_error": "In our tests on 11 semiconductors with no atom heavier than tellurium, r²SCAN's split-off energies were typically 5% under the measured ones (in Carrier and Wei, arXiv:cond-mat/0403409), while its gaps are usually too narrow, and its spin splittings have had only one test against measurement (Sakano et al., arXiv:1205.3005)."}, "notes": ["The bands, and so the gap, were made self-consistent with spin–orbit coupling, with no atom moved.", "The crystal has an inversion, which with time reversal keeps every level twofold, so no band's spins are split.", "Coordinates of k are in the reciprocal axes of the conventional cell.", "The remaining notes are on the crystal's structure and ground state.", "The gap in r²SCAN is typically 20 to 30% too narrow, by our tests."], "structure": {"cell": {"a": 7.702, "c": 13.379}, "sites": [["K", "18e", 0.2676, 0, 0.25], ["B", "6b", 0, 0, 0], ["N", "12c", 0, 0, 0.101]], "relaxed_in": "r²SCAN", "starting_structure": "a calculated one from the Alexandria database"}, "values": {"r²SCAN_gap_without_the_coupling_eV": 2.27, "r²SCAN_gap_with_the_coupling_eV": 2.27, "valence_top_at": "zone-boundary point k = (0, 0.5, 1)", "conduction_bottom_at": "Γ", "valence_spin_splitting_meV": 0, "valence_spin_splitting_coefficient_α_eV_Å": 0, "conduction_spin_splitting_meV": 0, "conduction_spin_splitting_coefficient_α_eV_Å": 0}, "ground_state": {"method": "r²SCAN", "program": "dft", "energy_above_hull_meV_per_atom": 0, "magnetic_order": "none"}, "notes_on_the_results": {"notes": ["Without the coupling, neither edge is a threefold level that lies clear of the other bands, so no split-off energy is given."]}, "run_times": {"this_property": ["r²SCAN+SOC single point with band energies (12 atoms, 50 k-points, with a search for the band edges over many further k-points): 19 s on 16 vCPUs (Intel Xeon)."]}}